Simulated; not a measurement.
{"formula": "SmS", "space_group": "Fm-3m", "property": "the elastic constants, and the bulk, shear and Young's moduli", "method": {"name": "small strains, starting from the crystal as relaxed in PBE", "program": "our DFT code", "run_in": "PBE", "as_run": ["Our DFT code strained the relaxed crystal, in PBE."], "in_general": "The cell is strained slightly along each independent direction, its atoms are relaxed, and the elastic constants are read from the stresses, in the ground state's own method and magnetic order. The moduli are Hill's means for a dense polycrystal at 0 K. They say how a perfect crystal gives at first, and nothing of when it yields or breaks. Our DFT code, VASP or ABINIT gives the forces and stresses, and our own scripts fit the constants to them. Outside our DFT code they also relax the atoms, and they correct VASP's stress for its cutoff.", "caveats": ["The ground state's runs didn't search the filling of the open d or f shell, so a state of lower energy, perhaps with a gap, may have been missed.", "Its ground states have the 4f electrons of Sm in the valence, without multiplets, so a moment is a spin moment alone. The real Sm²⁺ ion has no moment in its ground state, since its orbital moment cancels its spin. So the magnetic order here isn't real, though in our tests with r²SCAN+U it moved the gap by 0.5 eV."]}, "notes": ["Our DFT code strained the relaxed crystal, in PBE."], "values": {"bulk_modulus_in_GPa": 55, "shear_modulus_in_GPa": 41, "Young's_modulus_in_GPa": 100}, "structure": {"cell": {"a": 5.812}, "sites": [["Sm", "4a", 0, 0, 0], ["S", "4b", 0.5, 0.5, 0.5]], "relaxed_in": "PBE", "starting_structure": "a measured one from the Crystallography Open Database"}, "notes_on_the_results": {"notes": ["Elastic constants in GPa (atoms relaxed under strains of about 2%): C₁₁ = 144, C₁₂ = 10.7, C₄₄ = 29.8.", "A polycrystal, by Hill's mean: bulk modulus 55.3 GPa, shear modulus 41.5 GPa, Young's modulus 99.5 GPa, Poisson's ratio 0.20."]}, "run_times": {"this_calculation": ["Our DFT code, PBE relaxation in a fixed cell for the elastic constants, 2 runs (2 atoms, 20×20×20 k-mesh, spin-polarised, 1 step): 14 to 45 s each on 16 vCPUs.", "Our DFT code, PBE relaxation in a fixed cell for the elastic constants (2 atoms, 20×20×20 k-mesh, spin-polarised, 1 step): 12 s on 4 vCPUs (AMD EPYC).", "Together these used 17 vCPU-minutes."]}}